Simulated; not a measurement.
{"formula": "SrPbO3", "space_group": "Pnma", "property": "relaxed structure and ground state", "method": {"name": "optB86b-vdW", "program": "VASP 6.6.1", "in_general": "The crystal is relaxed with density functional theory in VASP, a plane-wave PAW code, using optB86b-vdW, a nonlocal van der Waals functional, with spin. DFT starts from a learned potential's guess (PET-MAD or PET-OMat) where that lies near the starting structure, and from the starting structure too where the guess goes far. A few collinear magnetic orders are tried wherever a moment survives, and the relaxation keeps the starting symmetry unless such an order lowers it. All this is at 0 K, for perfectly ordered crystals, without zero-point energy, spin–orbit coupling or a Hubbard U. VASP gives the energies, forces and stresses, and our own optimiser moves the atoms and the cell, with the stress corrected for the finite cutoff."}, "structure": {"cell": {"a": 6.065, "b": 8.39, "c": 5.897}, "sites": [["Sr", "4c", 0.0527, 0.25, 0.486], ["Pb", "4a", 0, 0, 0], ["O", "4c", 0.4589, 0.25, 0.6039], ["O", "8d", 0.2024, 0.5543, 0.6986]], "relaxed_in": "optB86b-vdW", "starting_structure": "a measured one from the Crystallography Open Database", "before_relaxation": {"space_group": "Pnma", "cell": {"a": 5.964, "b": 8.32, "c": 5.86}, "sites": [["Sr", "4c", 0.0453, 0.25, 0.4879], ["Pb", "4a", 0, 0, 0], ["O", "4c", 0.4654, 0.25, 0.6129], ["O", "8d", 0.204, 0.553, 0.7046]]}}, "values": {"volume_Å3_per_atom": 15.0, "density_g_per_cm3": 7.59, "formation_energy_eV_per_atom": -1.902, "band_gap_eV": 0.85, "least_direct_gap_eV": 0.85, "magnetic_order": "none"}, "measured": ["Measured at an unlisted temperature: a = 5.964 Å, b = 8.320 Å and c = 5.860 Å (Zeitschrift für Naturforschung B 30, 277, 1975; COD 2002889). The relaxed volume is 3.2% larger. In the measured cell, the relaxed fractional coordinates put every atom within 0.07 Å of its measured place."], "notes_on_the_results": {"notes": ["Relaxed SrPbO₃: space group Pnma, 20 atoms in the primitive cell, 15.00 Å³ per atom, 7.59 g/cm³", "Neighbours: Sr has 8 O at 2.48 to 2.99 Å [1 more O at 3.52 Å]. Pb has 6 O (4 at 2.20 and 2 at 2.21 Å) [PbO₆ octahedron]. O1 has 2 Pb at 2.20 Å (145° apart) and 2 Sr at 2.48 and 2.56 Å. O2 has 2 Pb at 2.20 and 2.21 Å (147° apart) and 3 Sr (1 at 2.50, 1 at 2.79 and 1 at 2.99 Å). The shortest Sr–Pb distance is 3.43 Å.", "Formation energy: −1.902 eV per atom, from fcc Sr (space group Fm-3m), fcc Pb (space group Fm-3m) and O₂ molecules.", "Magnetism: no moments survive from a start with parallel spins.", "Band gap (optB86b-vdW): 0.85 eV, direct, at Γ. The valence bands are as high at the zone-boundary point k = (0.5, 0, 0.5), to within 0.01 eV. Here k is in the reciprocal axes of the conventional cell."]}, "run_times": {"this_calculation": ["VASP, optB86b-vdW single point, 2 runs (20 atoms): 60 s (3×3×3 k-mesh, spin-polarised, light settings) and 2.5 min (72 k-points) on 32 vCPUs (AMD EPYC).", "The learned potential PET-OMat, finite-difference Hessian to precondition DFT's relaxation (20 atoms): 11 s on 4 vCPUs (AMD EPYC).", "VASP, optB86b-vdW relaxation (20 atoms, 36 k-points, 4 steps): 4.5 min on 32 vCPUs (AMD EPYC).", "VASP, optB86b-vdW single point with band energies (20 atoms, 72 k-points, bands at 129 k-points): 6.5 min on 32 vCPUs (AMD EPYC).", "Together these used 7.8 vCPU-hours."]}}